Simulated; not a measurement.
{"formula": "Pd2HfTe3", "space_group": "P2_1/m", "property": "electric field gradients and quadrupole couplings", "method": {"name": "r²SCAN+rVV10", "program": "our DFT code", "known_error": "In our tests on 74 crystals, 83 quadrupole couplings of various elements lay typically 10% from the measured ones, and within 25% four times in five, though small ones can be far off."}, "notes": ["The gradients are for atoms at rest. Vzz is the tensor's principal value of largest size. A coupling is the size of eQVzz/h, for the isotope's tabulated quadrupole moment Q (Stone, IAEA, INDC(NDS)-0833, 2021). A site's number counts its element's sites in the structure's order.", "Spin–orbit coupling is left out, which can move the gradients at and beside Hf and Te. In our tests it moved some heavy elements' by next to nothing, and Bi's in Bi₂Se₃ by over half."], "caution": "Some of these results are doubtful; see the notes after them.", "values": {"sites": {"Pd1": {"Vzz_1e21_V_per_m2": 4.63, "asymmetry": 0.32, "isotope": "105Pd", "quadrupole_coupling_size_MHz": 73.9, "highest_NQR_line_MHz": 21.7}, "Pd2": {"Vzz_1e21_V_per_m2": -7.89, "asymmetry": 0.75, "isotope": "105Pd", "quadrupole_coupling_size_MHz": 126, "highest_NQR_line_MHz": 34.8}, "Hf": {"Vzz_1e21_V_per_m2": -6.0, "asymmetry": 0.7, "Vzz_axis": "at 42° to its shortest bond (to Te)", "isotope": "177Hf", "quadrupole_coupling_size_MHz": 489, "highest_NQR_line_MHz": 99.3}, "Te1": {"Vzz_1e21_V_per_m2": -33.6, "asymmetry": 0.7}, "Te2": {"Vzz_1e21_V_per_m2": -22.1, "asymmetry": 0.7}, "Te3": {"Vzz_1e21_V_per_m2": 16.9, "asymmetry": 0.46}}}, "structure": {"cell": {"a": 7.504, "b": 3.962, "c": 10.583, "beta": 103.6}, "sites": [["Pd", "2e", 0.0608, 0.25, 0.4295], ["Pd", "2e", 0.5991, 0.25, 0.0881], ["Hf", "2e", 0.1994, 0.25, 0.705], ["Te", "2e", 0.5779, 0.25, 0.8289], ["Te", "2e", 0.7011, 0.25, 0.4815], ["Te", "2e", 0.9718, 0.25, 0.1653]], "relaxed_in": "r²SCAN+rVV10", "starting_structure": "a calculated one from the Alexandria database"}, "ground_state": {"method": "r²SCAN+rVV10", "program": "our DFT code", "energy_above_hull_meV_per_atom": 63, "magnetic_order": "none"}, "notes_on_the_results": {"notes": ["The gradient at Pd1 and Pd2 is what is left of large parts that cancel. In our repeats of gradients over 0.3 × 10²¹ V/m² that passed our other checks, our DFT code's and VASP's sizes differed by over a quarter at 3 of 36 sites of Pd and 12 of 55 of Pt.", "At Pd1, Pd2, Te1, Te2 and Te3, a coarser mesh of k-points may change the gradient by up to a quarter, or by 0.04 × 10²¹ V/m² where it is small."]}, "run_times": {"this_property": ["Our DFT code, r²SCAN+rVV10 single point with electric field gradients, 2 runs (12 atoms): 44 s (320 k-points) and 63 s (630 k-points) on 16 vCPUs (Intel Xeon)."]}}